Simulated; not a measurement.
{"material": "amorphous SiO₂/largely crystalline HfO₂ with an oxide layer of 50% Be and 50% Ce", "family": "dipole layers between amorphous silica and largely crystalline hafnia", "design": {"dopant": "Be", "codopant": "Ce", "share": 50}, "added_cations_1e14_per_cm2": {"Be": 3.63, "Ce": 3.63}, "method": "Learned potentials made this structure. NEP89 quenched the two films, and PET-MAD relaxed them, and then, with every mass set to 25 u, melted the middle of the stack at 5000 K, held it at 3200 K for 4.5 ps, cooled it to 1400 K in 9 ps and then to 100 K, and relaxed it. r²SCAN at 500 eV (PAW, Γ point, dipole correction) then relaxed it for up to 12 steps, towards 0.12 eV/Å. Atoms tagged 0 stayed where the potentials put them, and those tagged 2 moved as one body. The undoped stacks' and crystalline oxides' values were calculated beforehand in the DFT code, with the same PAW files. A threshold shift is the vacuum step of a blank, which is the same stack with a layer of HfO₂, less this stack's.", "check_against_measurements": "This method missed its check: for six elements, differences between mean shifts were 0.32 V off, where 0.25 was allowed and predicting no change gives 0.44. That supports a large change's direction, and not its size. The other quantities are unchecked. No measured shift was compared for Be. No measured shift was compared for Ce.", "limits": "There is no silicon channel, gate metal or fixed charge, and the layer was put at the interface by hand. The potentials have no explicit long-range electrostatics. PET-MAD's energies favour large dipoles more than r²SCAN's do, so it probably exaggerates differences between layers. The slab's free faces can set its gap. The melt's height is fixed by an assumed volume for each oxide, which the added thickness mostly repeats.", "note": "This is one small glass. Its step scatters from glass to glass by 0.6 to 1.2 V, depending on the layer, so only the mean of many is a prediction. A state's shares are as the DFT code divides it among the atoms, and another division would give other shares.", "zero_of_the_shifts": "The blank only adds HfO₂ to HfO₂, which should shift nothing, yet its vacuum step lies 0.26 ± 0.05 V from that of the stack with no layer, for an unknown cause. So the zero of these shifts is unsure by about that much, and those from the blank were mostly more negative than the measured ones.", "threshold_shift_of_all_cells_V": {"mean": -0.338, "standard_error": 0.061, "cells": 125, "mean_from_the_stack_with_no_layer": -0.088}, "r2SCAN": {"vacuum_step_hafnia_less_silica_eV": -1.277, "slab_gap_eV": 1.397, "highest_filled_state_shares": {"Si": 0.0, "O": 0.95, "Hf": 0.04, "Ce": 0.0, "Be": 0.0}, "lowest_empty_state_shares": {"Si": 0.0, "O": 0.03, "Hf": 0.0, "Ce": 0.97, "Be": 0.0}, "threshold_shift_V": -0.656, "largest_force_left_eV_per_angstrom": 0.102, "dopants": {"Be": {"effective_coordination_number": 3.3, "oxygen_bond_angstrom": 1.596, "share_of_its_oxygens_on_Si": 0.58, "share_of_its_oxygens_on_Hf": 0.42}, "Ce": {"effective_coordination_number": 3.98, "oxygen_bond_angstrom": 2.165, "share_of_its_oxygens_on_Si": 0.56, "share_of_its_oxygens_on_Hf": 0.39}}, "Si_O_Si_bridges": 40, "oxygens_on_one_Si": 16, "O_O_bonds": 0}, "structure_from_the_learned_potentials": {"cell_angstrom": [10.5, 10.5, 28.0], "elements": "Si O O O O Si Si O O O Si O Si O O Si Si O Si Si O O O O O O O Si O O Si O O O O O O O Si O Si Si O O Si O Si O O O O Si O O O O Si O O O Si O O Si O O Si O O Si Si Si O Hf Hf O O O O O O O O Hf O Hf O O O O O Hf O Hf O Hf O O O O O Hf Hf O O Hf Hf O O O O O Hf Hf O O O O Hf Hf O O O O Hf Hf O O O O Hf Hf O O Hf Hf O Hf Hf O O O Hf O O Ce Ce O O O O Be Be Ce O Ce O Be Be O O O O O", "tags": "00000101101101110010101010110010110000110110010101101101111000011010010022122212111111222121212112212111221211122211112212211211122222211221221111111111111111111111", "positions_angstrom": [[2.89, 8.423, 5.59], [7.888, 6.806, 5.938], [8.286, 2.009, 6.917], [9.665, 8.575, 5.442], [4.387, 8.602, 5.015], [0.476, 4.724, 15.914], [6.776, 9.222, 8.472], [4.287, 3.374, 9.713], [1.732, 6.238, 19.153], [8.072, 8.752, 7.608], [9.741, 10.369, 14.99], [0.385, 6.099, 10.085], [1.938, 3.24, 6.657], [7.237, 10.475, 9.316], [0.883, 4.66, 12.21], [9.594, 5.277, 9.549], [1.843, 8.073, 8.131], [3.144, 2.26, 6.178], [8.09, 6.144, 12.073], [1.388, 6.0, 6.132], [6.484, 10.126, 11.924], [4.971, 0.527, 5.425], [8.889, 9.01, 15.465], [1.742, 9.541, 5.233], [9.926, 2.643, 12.862], [8.966, 5.626, 8.126], [8.438, 5.544, 10.622], [0.875, 3.021, 12.215], [0.643, 9.047, 7.59], [0.4, 2.81, 6.353], [0.672, 2.672, 9.143], [2.182, 4.626, 5.894], [1.84, 7.283, 11.965], [5.988, 1.794, 10.426], [7.006, 9.18, 5.18], [5.868, 2.868, 5.869], [1.496, 6.551, 7.663], [10.315, 5.756, 5.834], [2.759, 8.416, 11.189], [6.314, 8.032, 9.461], [8.16, 8.385, 6.013], [7.12, 0.61, 10.807], [2.125, 2.338, 12.968], [10.125, 0.452, 5.962], [8.85, 5.644, 6.503], [1.197, 2.383, 10.658], [0.329, 9.528, 6.052], [2.185, 8.36, 9.658], [4.987, 1.571, 7.929], [9.973, 3.719, 9.365], [2.833, 5.255, 10.67], [9.874, 1.693, 6.934], [8.482, 1.279, 11.218], [4.296, 7.886, 11.178], [2.157, 7.042, 5.155], [7.945, 4.881, 13.064], [5.618, 7.178, 10.617], [5.306, 5.684, 10.108], [8.899, 7.399, 12.658], [5.635, 9.435, 7.345], [4.702, 1.822, 6.336], [6.578, 3.609, 8.231], [3.113, 8.473, 7.207], [1.469, 5.852, 11.275], [0.478, 6.169, 16.769], [1.97, 3.516, 8.242], [4.299, 4.608, 10.782], [10.328, 1.296, 8.419], [8.047, 4.34, 6.039], [5.549, 2.603, 9.055], [7.188, 3.207, 6.761], [5.518, 9.542, 5.731], [3.489, 2.346, 21.158], [10.488, 0.876, 22.551], [5.291, 2.613, 17.501], [6.984, 2.346, 21.162], [5.233, 4.833, 22.927], [5.239, 7.275, 22.978], [5.136, 9.077, 19.361], [5.24, 10.083, 22.924], [4.815, 3.18, 15.515], [3.432, 1.369, 17.1], [8.612, 8.953, 19.226], [6.815, 10.186, 18.812], [0.144, 1.352, 17.561], [1.697, 7.69, 17.728], [10.485, 4.874, 20.97], [10.483, 7.597, 21.165], [10.493, 10.125, 20.966], [1.632, 3.675, 19.331], [1.741, 10.08, 22.922], [5.398, 7.258, 16.472], [3.486, 4.875, 20.972], [3.724, 5.403, 18.909], [10.486, 2.349, 21.164], [7.146, 5.186, 18.725], [1.872, 1.0, 19.192], [3.486, 7.595, 21.168], [8.734, 4.834, 22.926], [10.461, 3.783, 17.248], [6.991, 7.593, 21.159], [0.021, 10.316, 18.886], [8.577, 7.91, 17.343], [5.479, 6.328, 18.636], [1.74, 2.022, 22.974], [3.489, 0.876, 22.549], [3.514, 10.362, 18.838], [8.732, 7.278, 22.985], [3.474, 6.847, 17.368], [3.565, 3.969, 17.527], [4.538, 8.849, 15.391], [3.492, 10.12, 20.967], [6.987, 6.127, 22.555], [8.735, 3.464, 21.453], [8.856, 3.706, 19.283], [5.319, 3.822, 19.292], [1.722, 8.944, 19.392], [10.476, 8.827, 17.506], [6.985, 0.878, 22.553], [8.736, 8.713, 21.45], [1.968, 4.118, 15.694], [1.734, 4.83, 22.926], [8.74, 10.086, 22.918], [9.04, 1.198, 15.709], [0.03, 5.09, 18.905], [1.736, 8.711, 21.45], [8.572, 0.916, 18.927], [6.87, 1.368, 16.78], [5.263, 1.055, 18.849], [5.234, 2.027, 22.98], [5.235, 3.466, 21.453], [5.239, 8.712, 21.451], [1.73, 7.272, 22.98], [6.987, 10.123, 20.97], [10.482, 6.126, 22.556], [8.76, 2.324, 17.588], [8.948, 6.323, 18.793], [1.737, 3.464, 21.45], [3.483, 6.125, 22.558], [6.525, 7.289, 14.643], [8.734, 2.026, 22.98], [6.988, 4.871, 20.971], [1.815, 2.478, 17.751], [9.868, 4.524, 14.827], [7.109, 3.715, 17.373], [5.958, 4.438, 14.222], [7.412, 8.719, 13.545], [6.603, 6.914, 11.901], [2.777, 9.372, 17.22], [7.551, 2.891, 14.447], [7.298, 6.356, 16.927], [9.18, 1.281, 12.532], [8.92, 3.757, 13.841], [3.089, 10.248, 15.215], [4.707, 4.016, 12.237], [3.791, 1.384, 12.006], [4.588, 5.611, 15.471], [7.578, 1.691, 15.391], [3.583, 4.339, 15.925], [4.407, 0.885, 13.769], [9.124, 0.033, 13.466], [2.771, 9.892, 11.822], [6.799, 8.866, 17.287], [0.858, 10.304, 15.054]]}, "structure_after_r2SCAN": {"cell_angstrom": [10.5, 10.5, 28.0], "elements": "Si O O O O Si Si O O O Si O Si O O Si Si O Si Si O O O O O O O Si O O Si O O O O O O O Si O Si Si O O Si O Si O O O O Si O O O O Si O O O Si O O Si O O Si O O Si Si Si O Hf Hf O O O O O O O O Hf O Hf O O O O O Hf O Hf O Hf O O O O O Hf Hf O O Hf Hf O O O O O Hf Hf O O O O Hf Hf O O O O Hf Hf O O O O Hf Hf O O Hf Hf O Hf Hf O O O Hf O O Ce Ce O O O O Be Be Ce O Ce O Be Be O O O O O", "tags": "00000101101101110010101010110010110000110110010101101101111000011010010022122212111111222121212112212111221211122211112212211211122222211221221111111111111111111111", "positions_angstrom": [[2.89, 8.423, 5.59], [7.888, 6.806, 5.938], [8.286, 2.009, 6.917], [9.665, 8.575, 5.442], [4.387, 8.602, 5.015], [0.452, 5.054, 15.768], [6.776, 9.222, 8.472], [4.25, 3.409, 9.646], [1.664, 6.631, 19.003], [8.072, 8.752, 7.608], [9.728, 10.504, 14.882], [0.312, 6.156, 10.112], [1.938, 3.24, 6.657], [7.217, 10.531, 9.25], [0.94, 4.698, 12.202], [9.571, 5.277, 9.551], [1.843, 8.073, 8.131], [3.144, 2.26, 6.178], [8.061, 6.176, 12.001], [1.388, 6.0, 6.132], [6.534, 10.184, 11.828], [4.971, 0.527, 5.425], [8.92, 9.108, 15.303], [1.742, 9.541, 5.233], [9.902, 2.74, 12.818], [8.966, 5.626, 8.126], [8.369, 5.491, 10.583], [0.878, 3.069, 12.222], [0.643, 9.047, 7.59], [0.4, 2.81, 6.353], [0.678, 2.676, 9.141], [2.182, 4.626, 5.894], [1.848, 7.313, 11.967], [5.968, 1.858, 10.402], [7.006, 9.18, 5.18], [5.868, 2.868, 5.869], [1.496, 6.551, 7.663], [10.315, 5.756, 5.834], [2.744, 8.454, 11.182], [6.333, 8.064, 9.488], [8.16, 8.385, 6.013], [7.132, 0.693, 10.725], [2.094, 2.347, 13.001], [10.125, 0.452, 5.962], [8.85, 5.644, 6.503], [1.233, 2.404, 10.666], [0.329, 9.528, 6.052], [2.182, 8.37, 9.653], [4.987, 1.571, 7.929], [9.994, 3.729, 9.385], [2.768, 5.324, 10.536], [9.874, 1.693, 6.934], [8.481, 1.4, 11.113], [4.289, 7.947, 11.184], [2.157, 7.042, 5.155], [7.888, 4.955, 13.032], [5.587, 7.212, 10.606], [5.246, 5.75, 10.03], [8.926, 7.421, 12.5], [5.635, 9.435, 7.345], [4.702, 1.822, 6.336], [6.578, 3.609, 8.231], [3.113, 8.473, 7.207], [1.446, 5.905, 11.248], [0.397, 6.513, 16.605], [1.97, 3.516, 8.242], [4.228, 4.677, 10.677], [10.328, 1.296, 8.419], [8.047, 4.34, 6.039], [5.529, 2.636, 9.026], [7.188, 3.207, 6.761], [5.518, 9.542, 5.731], [3.443, 2.745, 21.01], [10.442, 1.274, 22.403], [5.23, 2.94, 17.419], [6.939, 2.744, 21.014], [5.188, 5.232, 22.78], [5.194, 7.673, 22.83], [5.093, 9.448, 19.188], [5.195, 10.481, 22.776], [4.709, 3.378, 15.38], [3.389, 1.678, 16.988], [8.568, 9.34, 19.079], [6.776, 10.567, 18.632], [0.108, 1.702, 17.418], [1.644, 8.044, 17.56], [10.44, 5.272, 20.822], [10.437, 7.996, 21.017], [10.448, 10.523, 20.818], [1.624, 4.082, 19.199], [1.695, 10.478, 22.774], [5.349, 7.545, 16.341], [3.44, 5.273, 20.824], [3.631, 5.74, 18.751], [10.441, 2.747, 21.016], [7.079, 5.521, 18.574], [1.823, 1.375, 19.089], [3.441, 7.993, 21.02], [8.689, 5.232, 22.778], [10.505, 4.12, 17.129], [6.945, 7.992, 21.011], [-0.033, 10.671, 18.746], [8.534, 8.228, 17.243], [5.402, 6.656, 18.482], [1.695, 2.42, 22.826], [3.444, 1.274, 22.401], [3.47, 10.7, 18.714], [8.687, 7.676, 22.837], [3.399, 7.154, 17.183], [3.49, 4.279, 17.371], [4.465, 9.136, 15.283], [3.447, 10.518, 20.819], [6.941, 6.526, 22.407], [8.689, 3.862, 21.305], [8.816, 4.066, 19.108], [5.253, 4.183, 19.143], [1.69, 9.32, 19.23], [10.422, 9.18, 17.382], [6.94, 1.276, 22.405], [8.69, 9.112, 21.302], [1.952, 4.563, 15.446], [1.688, 5.228, 22.778], [8.695, 10.485, 22.77], [8.956, 1.243, 15.657], [-0.018, 5.465, 18.763], [1.69, 9.109, 21.302], [8.545, 1.3, 18.809], [6.806, 1.614, 16.76], [5.194, 1.427, 18.768], [5.189, 2.425, 22.832], [5.19, 3.864, 21.305], [5.194, 9.11, 21.303], [1.685, 7.67, 22.832], [6.942, 10.522, 20.822], [10.436, 6.524, 22.408], [8.74, 2.672, 17.46], [8.89, 6.673, 18.686], [1.692, 3.862, 21.302], [3.438, 6.524, 22.41], [6.471, 7.558, 14.544], [8.689, 2.425, 22.832], [6.942, 5.27, 20.823], [1.781, 2.807, 17.68], [9.813, 4.7, 14.74], [7.031, 4.024, 17.22], [5.88, 4.54, 14.118], [7.498, 8.829, 13.394], [6.564, 6.914, 11.878], [2.736, 9.718, 17.072], [7.536, 3.001, 14.44], [7.255, 6.672, 16.819], [9.156, 1.412, 12.439], [8.851, 3.877, 13.827], [3.081, 10.606, 15.123], [4.609, 4.099, 12.139], [3.717, 1.488, 11.84], [4.617, 5.833, 15.371], [7.526, 1.787, 15.363], [3.52, 4.662, 15.779], [4.468, 1.066, 13.552], [9.136, 0.164, 13.348], [2.746, 9.957, 11.759], [6.776, 9.204, 17.131], [0.839, 10.481, 14.939]]}, "run_times": ["melt and quench of 2 cells with the learned potential PET-MAD, 64 runs (164 atoms): 2,115 to 5,025 s each on 4 vCPUs (AMD EPYC, Intel Xeon).", "r²SCAN relaxation, 128 runs (164 atoms): 393 to 2,494 s each on 16 vCPUs (AMD EPYC, Intel Xeon).", "HSE06 single point, 4 runs (164 atoms): 397 to 763 s each on 16 vCPUs (AMD EPYC)."]}